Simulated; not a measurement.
{"formula": "Sb2Se3", "space_group": "R-3m", "property": "Seebeck coefficient against doping and temperature", "of": {"carriers": "electrons"}, "method": {"name": "Boltzmann equation at a constant relaxation time, on r²SCAN's bands with spin–orbit coupling and without rVV10", "program": "The DFT code and BoltzTraP2 26.3.1", "known_error": "In our tests on six undoped semimetals at 300 K, it had the wrong sign in four, and missed the measured coefficients by 9 to 177 μV/K. In later tests with the DFT code on ScAs and WSi₂, whose bands overlap by over 1 eV, it had the right signs, and missed their small coefficients by up to 7 μV/K. In our tests on 18 doped crystals with gaps under 1 eV in r²SCAN, it missed 76 measured coefficients by 24 μV/K in the median, and nine in ten by under 100. Our checks add no k-points between the lines that a note describes, so a value can occasionally be off by several times what they show, above all where many bands cross near an edge, as in a supercell."}, "notes": ["Each mass is that of one parabolic band with as many electrons and the same conductivity or Seebeck coefficient. Those are of the electrons alone, and count the undoped crystal's own among them.", "The values without an axis are for grains of all orientations side by side.", "While one sign of carrier conducts, the coefficient depends on how the relaxation time changes with energy, and not on its length. The second set of values has scattering in proportion to the density of states, which in doped crystals missed measurements by more, nearly always falling short, and sometimes had the wrong sign.", "Doping only moves the Fermi level in the static crystal's bands, which is crude at 10²¹ per cm³. Phonon drag and polarons are left out, and whether the crystal can be so doped or so heated isn't calculated.", "The remaining notes are on the crystal's structure and ground state.", "With spin–orbit coupling a gap in r²SCAN+rVV10 is usually too narrow, so it needn't be nearer the real one than the gap without."], "caution": "Some of these results are doubtful; see the notes after them.", "structure": {"cell": {"a": 4.03, "c": 28.992}, "sites": [["Sb", "6c", 0, 0, 0.3981], ["Se", "3a", 0, 0, 0], ["Se", "6c", 0, 0, 0.2153]], "relaxed_in": "r²SCAN+rVV10", "starting_structure": "a calculated one from the Open Quantum Materials Database"}, "values": {"net_doping_per_cm3": [1e+18, 1e+19, 1e+20, 1e+21], "seebeck_coefficient_microvolt_per_K": {"300 K": [-188, -102, -55, null], "600 K": [-41, -166, -106, null], "900 K": [12, -77, -156, null]}, "seebeck_coefficient_with_scattering_by_density_of_states_microvolt_per_K": {"300 K": [-104, -25, 4, null], "600 K": [-69, -62, -9, null], "900 K": [-57, -60, -26, null]}, "seebeck_coefficient_by_axis_microvolt_per_K": {"a": {"300 K": [-201, -107, -57, null], "600 K": [-74, -179, -108, null], "900 K": [-26, -107, -155, null]}, "c": {"300 K": [-139, -70, -27, null], "600 K": [94, -86, -86, null], "900 K": [184, 92, -170, null]}}, "conductivity_over_relaxation_time_1e18_per_ohm_m_s": {"300 K": [0.22, 1.5, 9.1, null], "600 K": [0.68, 1.4, 8.7, null], "900 K": [2.1, 2.3, 8.2, null]}, "conductivity_over_relaxation_time_by_axis_1e18_per_ohm_m_s": {"a": {"300 K": [0.26, 1.9, 13, null], "600 K": [0.81, 1.8, 12, null], "900 K": [2.5, 2.9, 11, null]}, "c": {"300 K": [0.14, 0.67, 2.0, null], "600 K": [0.4, 0.56, 1.9, null], "900 K": [1.1, 1.0, 2.1, null]}}, "undoped_seebeck_coefficient_microvolt_per_K": {"300 K": -40, "600 K": 3, "900 K": 24}, "undoped_seebeck_coefficient_with_scattering_by_density_of_states_microvolt_per_K": {"300 K": -74, "600 K": -62, "900 K": -56}, "undoped_seebeck_coefficient_by_axis_microvolt_per_K": {"a": {"300 K": -75, "600 K": -32, "900 K": -15}, "c": {"300 K": 52, "600 K": 133, "900 K": 193}}, "undoped_conductivity_over_relaxation_time_1e18_per_ohm_m_s": {"300 K": 0.1, "600 K": 0.65, "900 K": 2.0}, "undoped_conductivity_over_relaxation_time_by_axis_1e18_per_ohm_m_s": {"a": {"300 K": 0.11, "600 K": 0.77, "900 K": 2.5}, "c": {"300 K": 0.086, "600 K": 0.42, "900 K": 1.1}}, "undoped_carriers_of_each_sign_per_cm3": {"300 K": 2.8e+17, "600 K": 2.7e+18, "900 K": 1.1e+19}, "fermi_level_above_the_conduction_band_bottom_eV": {"300 K": [0.02, 0.12, 0.3, null], "600 K": [0.0, 0.08, 0.28, null], "900 K": [0.02, 0.06, 0.24, null]}, "conductivity_mass_in_electron_masses": {"300 K": [0.14, 0.19, 0.31, null], "600 K": [0.2, 0.22, 0.33, null], "900 K": [0.27, 0.28, 0.35, null]}, "seebeck_mass_in_electron_masses": {"300 K": [0.12, 0.17, 0.4, null], "600 K": [0.19, 0.22, 0.42, null], "900 K": [0.31, 0.32, 0.49, null]}, "highest_power_factor_over_relaxation_time_1e10_W_per_m_K2_s": {"300 K": 3.0, "600 K": 19, "900 K": 47}, "doping_at_that_power_factor_per_cm3": {"300 K": 2e+20, "600 K": 5e+20, "900 K": 5e+20}, "seebeck_coefficient_at_that_power_factor_microvolt_per_K": {"300 K": -48, "600 K": -80, "900 K": -117}, "with_a_coefficient_of_at_least_100_microvolt_per_K": {"highest_power_factor_over_relaxation_time_1e10_W_per_m_K2_s": {"300 K": 1.5, "600 K": 10}, "doping_at_that_power_factor_per_cm3": {"300 K": 1e+19, "600 K": 1e+20}, "seebeck_coefficient_at_that_power_factor_microvolt_per_K": {"300 K": -100, "600 K": -101}}, "gap_of_these_bands_eV": 0.06}, "ground_state": {"method": "r²SCAN+rVV10", "program": "dft", "energy_above_hull_meV_per_atom": 17, "magnetic_order": "none"}, "notes_on_the_results": {"notes": ["The undoped crystal's own electrons and holes change the coefficient by 10 μV/K or more up to 10¹⁸ per cm³ at 300 K, up to 10¹⁹ at 600 K and up to 10¹⁹ at 900 K, and the second set's often at heavier doping and lower temperature too. Those values, of which some even have their sign reversed, hang on the gap, and on giving electrons and holes the same relaxation time. r²SCAN usually makes a gap too narrow. HSE06 gives these bands a gap of 0.19 eV.", "The bands have a gap of 0.06 eV, against a gap of 0.17 eV without spin–orbit coupling. A narrow gap or an overlap can change much with the method, and these results with it.", "Within 0.3 eV of their bottom, the conduction bands have minima at Γ (one valley).", "The sums count the calculated bands' states within 1.2 eV of the band edges, with BoltzTraP2's limit on the Fermi function's argument (fd._FD_XMAX) set to 60. For the second set, our script finds the mean squared velocity at each energy in bins of 0.005 meV, on up to eight randomly shifted k-meshes.", "BoltzTraP2 interpolated the bands from 627 k-points that symmetry leaves distinct, and misses further points near the edges by about 1 meV. The crystal's lattice planes lie up to 9.7 Å apart, so each k-point near a band edge was put on a line of 16 across the zone, at right angles to those planes. As a check, the sums were repeated with lines of half as many, and with a Fourier series that is smoother from one line to the next, and on a coarser mesh of the interpolated bands, each time with other random shifts. That changes the given tables of Seebeck coefficients and conductivities by 4% or less, with a coefficient's size taken as at least 86 μV/K and at most 500.", "The undoped values hang on the gap, and the coefficient above all on the assumption that electrons and holes have the same relaxation time. At 600 and 900 K the two sets disagree even in its sign, so the bands alone don't settle it.", "A null Seebeck coefficient at one doping is where the Fermi level would lie over 0.5 eV beyond the gap, which wasn't calculated.", "The highest power factor is sought among the dopings of 10¹⁷ to 10²¹ per cm³ that give the coefficient the carriers' own sign, and leave the Fermi level within 0.5 eV of the gap. At 600 and 900 K it is still rising at one of those limits. At 300 and 600 K its coefficient is under 100 μV/K in size, so the carriers' own conduction of heat would leave a poor thermoelectric.", "The remaining notes are on the crystal's structure and ground state.", "The crystal lies 17 meV per atom above another structure of this formula, a measured one (COD 1537807) in space group Pnma, whose strongest bonds, judged by their lengths, form chains.", "In r²SCAN+rVV10, a gap as narrow as this crystal's is often half the real one, or less."]}, "run_times": {"this_property": ["r²SCAN single point, 2 runs (5 atoms): 5 s (100 k-points) and 6 s (392 k-points) on 4 vCPUs (AMD EPYC).", "r²SCAN single point with band energies, 3 runs (5 atoms, 200 k-points): from 5 s (bands at 3 k-points) to 8 s (bands at 104 k-points) on 4 vCPUs (AMD EPYC), summing to 18 s.", "r²SCAN+SOC single point with band energies, 2 runs (5 atoms, 147 k-points): 6 s (bands at 48 k-points) and 14 s (bands at 70 k-points) on 16 vCPUs (AMD EPYC).", "r²SCAN+SOC single point with band energies, 5 runs (5 atoms, 147 k-points): from 11 s (bands at 3 k-points) to 2.1 min (bands at 179 k-points) on 4 vCPUs, summing to 5.2 min.", "BoltzTraP2, band interpolation and Boltzmann transport, 4 runs (5 atoms, 5 bands): from 25 s (331 irreducible k-points) to 46 s (627 irreducible k-points) on 4 vCPUs (AMD EPYC), summing to 2.3 min.", "BoltzTraP2, band interpolation and search for valleys (5 atoms, 5 bands, 96 irreducible k-points): 12 s on 4 vCPUs (AMD EPYC).", "Together these used 38 vCPU-minutes."]}}